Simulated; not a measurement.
{"formula": "BaFeIrP2", "space_group": "I-4m2", "property": "Mössbauer parameters", "of": {"nucleus": "193Ir"}, "method": {"name": "r²SCAN", "program": "dft", "known_error": "These runs use the DFT code's usual PAW data, as the ground state did."}, "notes": ["The hyperfine field rests on the calculated magnetic order, leaves out its orbital and dipolar parts, which can be as large, and isn't given as a value. It has hardly been tested at this nucleus, and may be several times off.", "Spin–orbit coupling is left out, which can move the gradients at and beside Ir. In our tests it moved some heavy elements' by next to nothing, and Bi's in Bi₂Se₃ by over half.", "The gradients are those of the magnetic state, whose order, uneven filling of the orbitals or slight distortion can give a site a gradient or an asymmetry that the structure's symmetry forbids.", "The remaining notes are on the crystal's structure and ground state.", "r²SCAN puts the magnetic metals Cr, Fe and Co too low in energy beside many of their compounds, so one that has been made can seem unstable, most of all where that element is among its competing phases.", "r²SCAN can give a metal moments that are too large, or that the real one lacks, and can choose the wrong order."], "caution": "The crystal's structure or ground state is in some doubt; see the notes after the results.", "structure": {"cell": {"a": 3.96, "c": 12.5}, "sites": [["Ba", "2a", 0, 0, 0], ["Fe", "2c", 0, 0.5, 0.25], ["Ir", "2d", 0, 0.5, 0.75], ["P", "4e", 0, 0, 0.3455]], "relaxed_in": "r²SCAN", "starting_structure": "a calculated one from the Open Quantum Materials Database"}, "values": {"sites": {"Ir": {"isomer_shift_mm_per_s": 0.05, "quadrupole_splitting_mm_per_s": 2.46, "Vzz_1e21_V_per_m2": 15.9, "asymmetry": 0.06, "Vzz_axis": "along c", "contact_hyperfine_field_T": null}}}, "ground_state": {"method": "r²SCAN", "program": "dft", "energy_above_hull_meV_per_atom": 30, "magnetic_order": "antiferromagnetic"}, "notes_on_the_results": {"notes": ["The parameters are for atoms at rest. Velocities are for the γ ray of 73 keV. The splitting has the sign of eQVzz, for the ground level's tabulated quadrupole moment Q of +751 mb (Stone, IAEA, INDC(NDS)-0833, 2021).", "At Ir the calculation gives a contact hyperfine field of size 10.1 T.", "By Löwdin's projections in the DFT code, Ir's d orbitals hold 8.09 electrons, and dxy + dx²−y² − (dxz + dyz)/2 − dz² is −0.10, with z along the axis of Vzz. These counts move charge from anions to cations, so they compare only between sites with like neighbours, and to about 0.03 electron. A positive imbalance makes Vzz more positive, but uneven p orbitals, which aren't counted, often outweigh it.", "The isomer shift is against Ir metal, from the density at the nucleus by a straight line that is fitted to the measured shifts of 7 sites. So few sites make the known error itself unsure, and five of them are complex ions, which we calculated in salts of our own choice.", "The remaining notes are on the crystal's structure and ground state.", "In its magnetic order, a distortion strains the crystal by up to 0.4%, which is averaged out in the structure that is given."]}, "run_times": {"this_property": ["r²SCAN single point with electric field gradients (10 atoms, 2,048 k-points, spin-polarised): 2.6 min on 16 vCPUs (Intel Xeon).", "r²SCAN single point with electric field gradients on a coarser k-mesh as a check (10 atoms, 900 k-points, spin-polarised): 4.0 min on 4 vCPUs (Intel Xeon).", "r²SCAN single point (10 atoms, 504 k-points, spin-polarised): 67 s on 16 vCPUs (AMD EPYC).", "Together these used 75 vCPU-minutes."]}}